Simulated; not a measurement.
{"formula": "C10H6Cl6N2Zn", "space_group": "P-4b2", "property": "spin–orbit splittings at the band edges", "method": {"name": "r²SCAN with spin–orbit coupling", "program": "dft", "known_error": "In our tests on 11 semiconductors with no atom heavier than tellurium, r²SCAN's split-off energies were typically 5% under the measured ones (in Carrier and Wei, arXiv:cond-mat/0403409), while its gaps are usually too narrow, and its spin splittings have had only one test against measurement (Sakano et al., arXiv:1205.3005)."}, "notes": ["The bands, and so the gap, were made self-consistent with spin–orbit coupling, with no atom moved.", "Coordinates of k are in the reciprocal axes of the conventional cell.", "The remaining notes are on the crystal's structure and ground state.", "The gap in r²SCAN+rVV10 is typically 20 to 30% too narrow, by our tests."], "structure": {"cell": {"a": 13.631, "c": 3.608}, "sites": [["Zn", "2c", 0, 0.5, 0], ["C", "4g", 0.2429, 0.7429, 0], ["C", "8i", 0.0908, 0.2957, 0.1033], ["C", "8i", 0.1618, 0.2228, 0.1107], ["N", "4g", 0.3873, 0.8873, 0], ["H", "4g", 0.1868, 0.6868, 0], ["H", "8i", 0.0159, 0.2812, 0.1857], ["Cl", "4h", 0.0876, 0.5876, 0.5], ["Cl", "8i", 0.1067, 0.8694, 0.7393]], "relaxed_in": "r²SCAN+rVV10", "starting_structure": "a measured one from the Crystallography Open Database"}, "values": {"r²SCAN_gap_without_the_coupling_eV": 3.42, "r²SCAN_gap_with_the_coupling_eV": 3.41, "valence_top_at": "near k = (0.46, 0.46, 0.01)", "conduction_bottom_at": "Z", "valence_spin_splitting_meV": 0, "conduction_spin_splitting_meV": 0, "conduction_spin_splitting_coefficient_α_eV_Å": "under 0.05"}, "ground_state": {"method": "r²SCAN+rVV10", "program": "dft", "energy_above_hull_meV_per_atom": 228, "magnetic_order": "none"}, "notes_on_the_results": {"notes": ["Without the coupling, neither edge is a threefold level that lies clear of the other bands, so no split-off energy is given.", "Spins at the valence edge: the band's two branches lie within 1 meV of each other. The edge lies 0.036 Å⁻¹ from M, where time reversal makes them meet, and 2.1 meV higher than the band there. That is more than the splitting, so the edge has been moved by something else, and no linear coefficient describes it.", "Spins at the conduction edge: the band's two branches lie within 1 meV of each other. Near Z they have no splitting that is linear in k, or one with a coefficient under 0.05 eV Å."]}, "run_times": {"this_property": ["r²SCAN single point (50 atoms, 16 k-points): 28 s on 4 vCPUs (AMD EPYC).", "r²SCAN single point (50 atoms, 56 k-points): 14 s on 16 vCPUs (AMD EPYC).", "r²SCAN single point with band energies, 2 runs (50 atoms, 16 k-points): 27 s (bands at 22 k-points) and 39 s (bands at 50 k-points) on 16 vCPUs (AMD EPYC).", "r²SCAN+SOC single point with band energies (50 atoms, 16 k-points, with a search for the band edges over many further k-points): 2.9 min on 16 vCPUs (AMD EPYC).", "Together these used 69 vCPU-minutes."]}}